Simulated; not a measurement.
{"formula": "NiCr2O4", "space_group": "Ima2", "property": "altermagnetism and spin splitting", "method": {"name": "r²SCAN+U (U = 2.4 eV on Ni and 1 eV on Cr)", "program": "dft", "known_error": "Its classing of a given order agreed with a second analysis for all 137 antiferromagnets in our tests, so it is as sure as the calculated order and structure."}, "notes": ["These values belong to the calculated collinear order, which may well not be the real one, and another order would have others.", "The remaining notes are on the crystal's structure and ground state.", "In our tests on oxides, the gap in r²SCAN with a U missed measured ones by 0.5 eV on average, and was about as often too wide as too narrow.", "r²SCAN+U can choose the wrong magnetic order, or give one to a crystal that really has none."], "caution": "The crystal's structure or ground state is in some doubt; see the notes after the results.", "values": {"is_altermagnet": false, "largest_spin_moment_within_a_sphere_μB": 2.45, "best_other_order_less_best_altermagnet_meV_per_magnetic_atom": -7.7}, "measured": ["Measured on NiCr2O4 (Fddd): ordered moment 1.83 μB (for Ni, 2 K, neutron powder diffraction)."], "structure": {"cell": {"a": 6.063, "b": 8.172, "c": 5.83}, "sites": [["Ni", "4b", 0.25, 0.1336, 0], ["Cr", "4a", 0, 0, 0.4994], ["Cr", "4b", 0.25, 0.7484, 0.2444], ["O", "4b", 0.25, 0.5044, 0.224], ["O", "4b", 0.25, 0.5085, 0.7734], ["O", "8c", 0.0291, 0.7428, 0.9957]], "relaxed_in": "r²SCAN+U (U = 2.4 eV on Ni and 1 eV on Cr)", "starting_structure": "a measured one from the Crystallography Open Database"}, "ground_state": {"method": "r²SCAN+U", "program": "dft", "energy_above_hull_meV_per_atom": 22, "magnetic_order": "antiferromagnetic", "kind_of_order_is_decided_in_this_method": false}, "notes_on_the_results": {"notes": ["In the calculated order, spins are opposed in all of the Cr1–Cr2 pairs at 2.91 Å and in all of the Cr2–Cr2 pairs at 2.92 Å. An element's sites are numbered as they come in the structure. The real crystal's pattern can be another.", "It isn't an altermagnet, since a translation takes one spin's atoms to the other's, which makes the two spins' bands the same at every k-point. Of the orders that were searched, the best altermagnet lies 7.7 meV per magnetic atom higher. That compares the best order of each sort on the structure and k-points of the search's rougher runs, and so leaves out what each gains by relaxing.", "The remaining notes are on the crystal's structure and ground state.", "The crystal's structure is within 0.1 Å of space group Imma.", "The crystal's relaxation began in space group Fd-3m with 14 atoms in the primitive cell, and didn't keep that symmetry.", "The magnetic order is undecided, since the lowest states are too close to rank with confidence.", "In rougher runs, whose k-points may differ, another magnetic order has nearly the lowest one's energy, and a gap in r²SCAN+U that is about 0.5 eV narrower."]}}